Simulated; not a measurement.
{"formula": "V2O3(SeO3)2", "space_group": "P2_1/c", "property": "point defect", "of": {"defect": "Mn on V's site", "site": ["V", "4e", 0.0385, 0.1688, 0.4253]}, "method": {"name": "r²SCAN+rVV10 supercell at one k-point, searched from several starting structures in PBEsol, relaxed in VASP, given its energies by single points in our DFT code, corrected for its size, and set against HSE06's band edges", "program": "VASP 6.6.1 for the supercells' structures, with our DFT code for their energies, our DFT code for the band edges and the permittivity, and pydefect 0.10.1 for the correction", "known_error": "Twenty-nine levels of Ti to Cu, nearly all in tetrahedral semiconductors, were 0.2 eV from measured ones on average, but both in gaps of over 3.5 eV were 0.8 too high; formation energies were 0.5 eV off for Schottky and Frenkel pairs, nearly all in halides, and a like calculation of neutral oxygen vacancies was 0.8 eV off. All those tests but the oxygen vacancies' had VASP's energies for the supercells, and not our DFT code's. The cells weren't relaxed again in our DFT code, which would usually change the energies only slightly."}, "notes": ["Charges from +2 to −2 were calculated, in a supercell of 104 atoms whose images lie 9.9 Å apart. There, at one mean-value k-point, away from Γ, VASP relaxed 28 defect structures with PBEsol, and then, with r²SCAN+rVV10, the best at each charge that the defect held. A relaxation stops, often at its first step in the second functional, once it is predicted to gain under 4 meV more in the first or 8 meV in the second, and that gain is counted. One that runs out of steps may have up to 50 meV left. The size correction (after Kumagai and Oba) uses a static permittivity of 5 to 26 by axis. Of two sites it is on the one that is lowest at a charge of +2, by 0.25 eV in PBEsol. Its other charges were started only there, and on another site its levels may differ.", "Where Mn has a partly filled d or f shell, its levels are less sure, since r²SCAN misplaces such a shell.", "O₂ is taken as no richer than at 1000 K and 1 bar, and all else is at 0 K.", "Only the nearest neighbours are listed, so longer bonds may be left out. In such a compound of V, HSE06's gap may be too wide as well as too narrow, and the levels' depths err with it. The edges' error also passes into the formation energies of charged states, and of those with a shallow or localised carrier.", "The remaining notes are on the crystal's structure and ground state.", "In our tests on thirteen oxides of pentavalent V, the gap in r²SCAN was from 13% narrower than the measured one to 30% wider, and more often wider."], "caution": "Some of these results are doubtful; see the notes after them.", "values": {"host_band_gap_eV": 3.3, "stable_charges": [1, 0, -1], "further_charges_may_be_stable": true, "transition_levels": [{"charges": "+1/0", "above_valence_band_eV": 1.02, "below_conduction_band_eV": 2.28}, {"charges": "0/-1", "above_valence_band_eV": 1.9, "below_conduction_band_eV": 1.4}], "formation_energy_with_fermi_level_at_valence_band_top_eV": {"+1": 0.98, "0": 2.01, "-1": 3.91}, "formation_energy_with_fermi_level_in_mid_gap_eV": 2.01, "growth_for_these_energies": {"favours_the_defect": "most", "chemical_potentials_from_elements_at_0_K_eV": {"Mn": -4.24, "V": -6.02}, "in_equilibrium_with": ["O₂ gas at 1000 K and 1 bar", "solid V₂O₅ from our own calculations", "solid Mn(SeO₃)₂ from the Materials Project"]}, "unpaired_electrons": {"+1": 1, "0": 2, "-1": 3}}, "structure": {"cell": {"a": 7.046, "b": 7.008, "c": 13.91, "beta": 101.2}, "sites": [["V", "4e", 0.0385, 0.1688, 0.4253], ["V", "4e", 0.388, 0.1286, 0.6313], ["Se", "4e", 0.0435, 0.72, 0.3581], ["Se", "4e", 0.4016, 0.6787, 0.6266], ["O", "4e", 0.0643, 0.537, 0.8412], ["O", "4e", 0.0918, 0.6967, 0.4829], ["O", "4e", 0.1708, 0.1707, 0.8932], ["O", "4e", 0.1864, 0.0618, 0.5305], ["O", "4e", 0.2023, 0.7355, 0.1656], ["O", "4e", 0.2025, 0.1924, 0.1654], ["O", "4e", 0.4672, 0.0974, 0.766], ["O", "4e", 0.4717, 0.7281, 0.4073], ["O", "4e", 0.4924, 0.1029, 0.3867]], "relaxed_in": "r²SCAN+rVV10", "starting_structure": "a calculated one from the Materials Project"}, "ground_state": {"method": "r²SCAN+rVV10", "program": "our DFT code", "energy_above_hull_meV_per_atom": 0, "magnetic_order": "none"}, "notes_on_the_results": {"notes": ["Aligned by the mean electrostatic potential, HSE06's valence-band top lies 0.55 eV below r²SCAN+rVV10's, and its conduction-band bottom 0.56 eV above r²SCAN+rVV10's, whose gap is 2.20 eV with the supercell's settings. Unless it is said below, a deep level stays put while those edges move, so its depth changes by that edge's shift.", "The formation energies and levels are from single points in our DFT code with r²SCAN+rVV10, at the same k-point, on the structures that VASP relaxed: the perfect cell's and the defect's at charges of +2, +1, 0 and −1. The elements' energies are our DFT code's too, as the chemical potentials are. The structures, the spins, the orbitals that decide which states count and the relaxation that follows a capture are VASP's. So are r²SCAN's own gap and band edges above.", "At a charge of +2, it has 5 O at 1.56 to 1.87 Å, where V had 5 O at 1.58 to 1.97 Å. At a charge of +1, with one unpaired electron and 68% of the atoms' spin on one Mn, it has 5 O at 1.56 to 1.87 Å, where V had 5 O at 1.58 to 1.97 Å. At a charge of 0, with two unpaired electrons and 84% of the atoms' spin on one Mn, it has 5 O at 1.62 to 1.93 Å, where V had 5 O at 1.58 to 1.97 Å. At a charge of −1, with three unpaired electrons and 94% of the atoms' spin on one Mn, it has 6 O at 1.85 to 1.98 Å, where V had 5 O at 1.58 to 1.97 Å, and lies 0.4 Å off the site, and one Se atom has moved 0.7 Å towards the defect's site.", "At a charge of −1 the defect can capture a hole from the valence-band top, which frees 1.90 eV. Its luminescence isn't settled, since with the atoms held the charge of 0 didn't stay on the defect, so these numbers are only for information. The atoms then move, by 9.7 amu^½ Å in mass-weighted distance, and give 1.21 eV to phonons, so the emission peaks at 0.69 eV. Of that relaxation, 0.12 eV is the correction for the cell's size, mostly for the ions' polarisation beyond it. The motion and its forces are only those within the cell. By the forces that set off that motion, the phonons' mean energy is 26 meV, and so the Huang–Rhys factor is 47. That makes the band 0.42 eV wide at half its height in the cold, and 0.61 eV at 300 K. The two states' parabolas cross 0.10 eV up, which is the classical barrier to capture without light. Any error in HSE06's gap passes into these energies.", "At a charge of +2, but for the move of the valence-band top to HSE06's, holes are bound hardly more deeply than in the perfect crystal, if at all, and may lie on the host. So that charge isn't counted. Whether a charge more positive than +1 is stable isn't known, since that turns on an energy that this method can't give.", "These numbers aren't settled, and are only for information. With the Fermi level at the valence-band top, the formation energy came out at 0.92 eV at a charge of +2. Counted from the valence-band top, the runs put the level (+2/+1) at 0.06 eV.", "The remaining notes are on the crystal's structure and ground state.", "Learned potentials relaxed some other structures of this formula and put them higher, and DFT didn't calculate them, so one may still be lower."]}, "run_times": {"this_property": ["Our DFT code, r²SCAN single point, 2 runs (52 atoms): 10 s (18 k-points) and 24 s (72 k-points) on 16 vCPUs (AMD EPYC).", "Our DFT code, r²SCAN single point with band energies, 3 runs (52 atoms): from 13 s (18 k-points, bands at 5 k-points) to 37 s (18 k-points, bands at 66 k-points) on 16 vCPUs (AMD EPYC), summing to 64 s.", "Our DFT code, HSE06 single point (52 atoms, 18 k-points): 4.8 min on 32 vCPUs (AMD EPYC).", "Our DFT code, r²SCAN DFPT Γ-point phonons, permittivity and Born charges with their ground state (52 atoms, 24 k-points, further k-points of its own for the field's response): 5.8 min on 16 vCPUs (AMD EPYC).", "pydefect, finite-size charge corrections, 25 runs: 2 to 4 s each on 4 vCPUs (AMD EPYC), summing to 81 s.", "Our DFT code, r²SCAN+rVV10 single point, 5 runs (104 atoms, 1 k-point): from 92 s to 3.1 min (spin-polarised) on 4 vCPUs (Intel Xeon), summing to 10 min.", "Our DFT code, r²SCAN+rVV10 single point with band energies (52 atoms, 32 k-points, bands at 4 k-points): 68 s on 4 vCPUs (Intel Xeon).", "Its runs, timed or not, include those on the perfect crystal, and any on an element, but not those behind its hull of competing phases."]}}